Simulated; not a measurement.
{"fragment": "SiH3N(CH3)2", "formula": "SiC2H9N", "face": "Mo₃Si(110)", "about": "Part of a network of reactions for the thermal atomic layer deposition of Mo3Si on itself. The slab was cut from the crystal at rev-vdW-DF2's lattice (a = 4.891 Å), and is 6.7 Å thick, with its lowest 44% of atoms held and Si outermost. In rev-vdW-DF2 it had the lowest surface energy of 15 endings of 5 low-index faces that aren't polar, each in its smallest cell, at chemical potentials midway between those of the film's equilibria with its two neighbouring solids. In rev-vdW-DF2's tests of this slab with Cl, CO and an adatom, a finer k-mesh than the energies' moved an energy of adsorption by up to 0.008 eV (0.5%), a wider cell (where the site was the same) by 0.005 eV (0.3%), and more held layers by 0.05 eV (3.1%), where the percentages are of those energies' mean size.", "method": "Plane-wave PAW DFT. rev-vdW-DF2 made the structures and vibrations, from starts that learned potentials proposed, and r²SCAN+rVV10, optB88-vdW and RPBE are single points on those structures. optB88-vdW is close kin to rev-vdW-DF2, so their agreement shows little, and RPBE has no dispersion, so it binds large fragments too weakly. A star marks what is adsorbed. Each fragment is alone in its cell on a clean face, where a film that grows is crowded and rough. Energies are electronic, with no zero-point energy unless they say so. The slab is Mo48Si24, with its lowest 32 atoms held, in a cell of 1.35 nm² by 22.5 Å, with a dipole correction. Its k-mesh is 2×2 shifted for structures and 3×3 shifted for energies, which are extrapolated from a Gaussian smearing of 0.2 eV. Each energy had a search for lower electronic states. rev-vdW-DF2's also tested for a magnet, and the other methods have spin only where it found one. Free molecules and solids were relaxed in rev-vdW-DF2 too, in cells and meshes of their own, and each method has one cutoff for them and the slab. Atoms count as bonded within 1.22 times the sum of their covalent radii plus 0.1 Å, and hollows of different stacking aren't told apart. Wavenumbers are with the slab held still, so by the reduced mass the stretch of a bond to one of its atoms is too low, by up to about half where that atom is much the lighter.", "search": "The learned potential PET-MAD relaxed 112 starts, which were made by bringing the free molecule down onto the face, and as that could put its centre on the slab, 48 more that were docked. It then tried 64 changes to the lowest. Another learned potential relaxed 144 more starts. DFT relaxed 2 of the proposed structures.", "known_errors": ["Against 9 binding energies of H, O and small molecules on Ru, Rh and Ir, derived from measurements, the mean absolute error was 0.33 eV (29% of the mean size) in rev-vdW-DF2, 0.49 (43%) in r²SCAN+rVV10, 0.33 (29%) in optB88-vdW and 0.29 (25%) in RPBE. In rev-vdW-DF2, all of them were too strong. RPBE's error is mostly that of NH₃ and two alkanes, which it binds too weakly or not at all. In rev-vdW-DF2, 7 differences between them of over 0.2 eV (0.61 on average) were 25% off, and 100% had the right sign. So rev-vdW-DF2 missed our pass mark (0.2 eV and 25%, with differences under 50% off and 85% right in sign). Trends between faces are barely tested. No measured case had a halogen, a precursor or a large ligand, or was on Mo or a compound.", "A random 75 early fragments were searched again, about three times as hard and from another seed. In rev-vdW-DF2 that found a state over 0.1 eV lower (3% of a mean formation energy) in 6 of them, by at most 0.8 eV. The larger ones among them had had about 50 to 65 starts on PET-MAD, where later ones have 112."], "adsorption_energy_eV": {"reaction": "SiH3N(CH3)2(g) → SiH3N(CH3)2*", "rev-vdW-DF2": -2.26, "r²SCAN+rVV10": -2.46, "optB88-vdW": -2.1, "RPBE": -1.1, "range": "1.36 eV, 69% of their mean size (0.36 eV without RPBE)", "signs": "agree"}, "formation_energy_eV": {"reaction": "2 CH4(g) + NH3(g) + SiH4(g) → SiH3N(CH3)2* + 3 H2(g)", "rev-vdW-DF2": -0.64, "r²SCAN+rVV10": -0.61, "optB88-vdW": -0.52, "RPBE": 1.03, "range": "1.67 eV, 239% of their mean size (0.12 eV without RPBE)", "signs": "differ, but only by RPBE's"}, "desorption": {"about": "Whole, by detailed balance with an ideal gas, assuming that every collision sticks with no barrier, on 15 sites a nm². It may react sooner. The adsorbate's atoms vibrate harmonically on a rigid slab, with imaginary modes and those under 50 cm⁻¹ raised to that, which understates the entropy of what is loosely bound.", "°C": [200, 300, 400], "rev-vdW-DF2_zero_point_change_on_adsorbing_eV": 0.04, "free_energy_of_adsorption_at_10_Pa_eV": {"rev-vdW-DF2": [-0.78, -0.48, -0.18], "r²SCAN+rVV10": [-0.98, -0.68, -0.38], "optB88-vdW": [-0.62, -0.32, -0.02], "RPBE": [0.37, 0.68, 0.98]}, "log10_rate_constant_per_s": {"rev-vdW-DF2": [-4.4, -0.3, 2.5], "r²SCAN+rVV10": [-6.5, -2.0, 1.1], "optB88-vdW": [-2.6, 1.1, 3.8], "RPBE": [7.9, 9.9, 11.2], "range": [14.4, 11.9, 10.1], "range_without_RPBE": [3.9, 3.1, 2.7]}}, "in_rev-vdW-DF2": {"bonded": "N to 1 Si; Si to 2 Mo and 2 Si; H to 1 Mo (×2)", "bonds_to_the_slab_Å": {"N5–Si(s)": [1.98], "Si10–Mo(s)": [2.54, 2.56], "Si10–Si(s)": [2.59, 2.72], "H11–Mo(s)": [1.82], "H13–Mo(s)": [1.83]}, "own_bonds_Å": {"C1–N5": 1.48, "N5–C6": 1.48, "N5–Si10": 1.9, "Si10–H11": 1.71, "Si10–H12": 1.5, "Si10–H13": 1.71}, "bader_charge_e": -0.57, "bader_charges_e": {"C1": 0.29, "N5": -1.49, "C6": 0.28, "Si10": 1.88}, "work_function_eV": {"clean": 4.7, "with_it": 4.01}, "d_band_centre_of_the_bonded_atoms_when_clean_eV": -0.28, "largest_move_of_a_slab_atom_Å": 0.15, "wavenumbers_cm-1": "99 110 149 194 210 217 233 312 334 357 425 518 588 674 697 730 882 1011 1059 1074 1106 1128 1144 1205 1380 1407 1424 1430 1444 1447 1509 1559 2124 2918 2924 2988 2990 3002 3030", "poses_and_their_eV_above_it_on_the_structures_mesh": [["N to 1 Si; Si to 2 Mo and 2 Si; H to 1 Mo (×2)", 0.0], ["N to 1 Mo; Si to 2 Mo and 2 Si; H to 1 Mo", 0.58]], "structure_Å": "C1 0.00 0.00 2.63; H2 1.04 0.37 2.59; H3 -0.33 -0.06 3.68; H4 -0.64 0.70 2.08; N5 -0.06 -1.34 2.00; C6 0.81 -2.28 2.73; H7 0.81 -3.26 2.23; H8 1.84 -1.89 2.74; H9 0.46 -2.39 3.77; Si10 -1.81 -1.96 1.56; H11 -2.39 -0.37 1.31; H12 -2.49 -2.12 2.88; H13 -1.33 -3.60 1.39; Si(s) 0.19 -1.35 0.03; Mo(s) -1.45 -3.50 -0.43; Mo(s) -2.28 -0.51 -0.50; Si(s) -3.90 -2.69 -0.02"}, "run_times": ["a search for a fragment's poses with the learned potential PET-MAD (85 atoms): 787 s on 16 vCPUs (AMD EPYC).", "relaxations with a learned potential, and not DFT (85 atoms): 51 s on one shared H100.", "rev-vdW-DF2 relaxation of a slab, 3 runs (72 to 85 atoms): 31 to 339 s each on 16 vCPUs (AMD EPYC).", "rev-vdW-DF2 single point on a slab, with a search for lower electronic states, 3 runs (72 to 85 atoms): 19 to 859 s each on 16 vCPUs (AMD EPYC, Intel Xeon).", "r²SCAN+rVV10 single point on a slab, with a search for lower electronic states, 2 runs (72 to 85 atoms): 95 to 192 s each on 16 vCPUs (AMD EPYC).", "optB88-vdW single point on a slab, with a search for lower electronic states, 2 runs (72 to 85 atoms): 30 to 60 s each on 16 vCPUs (AMD EPYC).", "RPBE single point on a slab, with a search for lower electronic states, 2 runs (72 to 85 atoms): 39 to 70 s each on 16 vCPUs (AMD EPYC, Intel Xeon).", "rev-vdW-DF2 force constants of an adsorbate by finite differences in the DFT code, 3 runs (85 atoms): 394 to 771 s each on 16 vCPUs (AMD EPYC, Intel Xeon)."]}